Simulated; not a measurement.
{"formula": "MgMn2Pd9", "space_group": "P4/mmm", "property": "orbital make-up of the electronic states", "method": {"name": "r²SCAN, with Löwdin's projections of the states", "program": "our DFT code", "known_error": "In our tests on 61 crystals, our DFT code and VASP agreed within 0.05 eV on a centre and 1 point on a share nine times in ten, but another choice of orbitals often changes a share by 10 to 60% of itself, and typically moves a centre by 0.1 eV, or by 0.3 for an early metal's d and 0.7 for a metal's p."}, "notes": ["Our DFT code projects the states on free atoms' orbitals, made orthogonal by Löwdin's method, and our own script averages over energy, so counts and shares are approximate.", "A shell's centre is the mean energy of the middle 80% of its filled states, over all its element's atoms, and its marks are the means around their 10% and 90% points. Its count includes its share of the bonds, so a formally empty shell has one too.", "Energies are from the Fermi level, and states are counted down to −12 eV. A shell may have gaps between its marks, so its centre is a mean and needn't be a level. Weight in a distant band can pull a mark far out, and the centre too.", "Densities of states are of both spins, and are converged to about 5%, except beside narrow peaks and in dips. Those at the Fermi level are averaged over about 0.1 eV, so beside a steep edge they take in its tail.", "The rest of the states lies in shells that aren't named, such as most elements' outer s, or in no orbital, as between the atoms. Most metals' empty p shells aren't projected on, so their neighbours' counts and shares take in part of that weight.", "The remaining notes are on the crystal's structure and ground state.", "r²SCAN can give a metal moments that are too large, or that the real one lacks, and can choose the wrong order."], "values": {"filled_shells": {"Mn 3d": {"electrons_per_atom": 5.4, "centre_eV": -2.93, "lower_mark_eV": -4.7, "upper_mark_eV": -1.1}, "Pd 4d": {"electrons_per_atom": 9.4, "centre_eV": -2.65, "lower_mark_eV": -4.6, "upper_mark_eV": -0.8}}, "states_at_the_fermi_level_per_eV_per_atom": 0.86, "mean_states_per_eV_per_atom_in_ranges_from_the_fermi_level": {"−1.5 to 0 eV": 1.41, "−0.3 to 0 eV": 1.0, "0 to 0.3 eV": 0.62, "0 to 1.5 eV": 0.31}, "shares_at_the_fermi_level_percent": {"Pd 4d": 78, "Mn 3d": 4, "the rest": 18}, "states_at_the_fermi_level_per_eV_per_atom_of_its_element": {"Mn 3d": 0.22, "Pd 4d": 0.9}}, "structure": {"cell": {"a": 3.908, "c": 11.756}, "sites": [["Mg", "1a", 0, 0, 0], ["Mn", "2g", 0, 0, 0.334], ["Pd", "1c", 0.5, 0.5, 0], ["Pd", "2e", 0, 0.5, 0.5], ["Pd", "2h", 0.5, 0.5, 0.3348], ["Pd", "4i", 0, 0.5, 0.1692]], "relaxed_in": "r²SCAN", "starting_structure": "a calculated one from the Alexandria database"}, "ground_state": {"method": "r²SCAN", "program": "our DFT code", "energy_above_hull_meV_per_atom": 4, "magnetic_order": "antiferromagnetic"}, "notes_on_the_results": {"notes": ["Within 1.5 eV of the Fermi level the density of states, per eV and atom and averaged over about 0.1 eV, is highest (2.13) at −1.45 eV. Within 1.5 eV of the Fermi level it is lowest (0.17) at +1.40 eV."]}, "run_times": {"this_property": ["Our DFT code, r²SCAN single point with density of states (24 atoms, 243 k-points, 867-point k-mesh for the density of states, spin-polarised): 73 s on 16 vCPUs (AMD EPYC)."]}}